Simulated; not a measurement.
{"material": "AlN with Li on 4.17% of the cation sites and Si on 8.33% of the cation sites, stress-free", "series": ["AlN with 2 Li on cation sites and 4 X on cation sites, in a cell of 48 formula units, stress-free: the element X changes", "AlN with n Li on cation sites and 2n Si on cation sites, in a cell of 48 formula units, stress-free: the number n changes"], "method": "Plane-wave PAW DFT in our DFT code, with static nuclei, in a neutral periodic cell of 48 formula units, Al42Si4Li2N48. Structures were searched with the learned potential PET-MAD, which also proposed the steps, and relaxed on r²SCAN+rVV10's forces at the k-point (¼, ¼, ¼). Values in r²SCAN, PBEsol and LDA are each relaxed again in that functional, on its own lattice, and HSE06's are single points on the r²SCAN+rVV10 structures. Energies, gaps and charges are taken on four k-points that include Γ, after a search for lower electronic states, which also tries spin in the main method, and in the others if the gap is narrow. A gap is between the last filled and the first empty level there, a defect's included. The smooth cutoff is centred at 570 eV, or 510 eV in HSE06. The cell's size and c/a are free, and it keeps its hexagonal shape. The cations are in one fixed quasi-random arrangement. Coordinations are Hoppe's effective ones, with their weighted bond lengths. The dopants' and vacancies' sites aren't searched again in the reversed state, so it can differ in energy. Uniform reversal is a climbing elastic band on which the columns of atoms along c are held in step. The atoms are otherwise free. A barrier is its top over the starting state. That top wasn't tested for a second unstable direction, so a lower way may lie beside it. The polarisation is half the charge that a reversal moves along c, by Berry phases. Those phases, and the images' and the reversed state's energies, are at (¼, ¼, ¼). The steepest slope is the field along c at which the band's own path would run downhill throughout. Nothing is relaxed in a field, so it only estimates the intrinsic coercive field. Real films switch by nuclei and moving walls, at lower fields. The free path holds no atoms, and its barrier depends on the cell's size. It was searched with PET-MAD, on which its way between the saddles rests. The other methods have only the saddle that is highest in the main one.", "known_errors": ["The checks against measurements give mean differences, for r²SCAN+rVV10 unless another method is named. Our marks were set beforehand. A value's is in brackets, and changes between compositions or stresses have to be within 50% of their size, with 80% going the right way.", "The polarisation, against the remanent one of AlScN, AlBN, AlYN, AlGdN, GaScN and ZnMgO films: 7% off on 15 values (mark 10%); the changes are 37% off; 6 of 6 go the right way. This met our marks.", "The steepest slope of a uniform reversal's energy against its polarisation, in stress-free cells, against alloy films' coercive fields: 4.0 times as large on 9 values (mark 50%). This missed our marks. In clamped AlScN it's 6 times. Films switch by nuclei and moving walls.", "That slope's relative changes, against those of coercive fields: the changes are 39% off; 12 of 14 go the right way. This met our marks.", "Barriers have no measured values. Other dopants weren't checked, nor the effects of vacancies.", "VASP's r²SCAN+rVV10 differs by 1% on 6 barriers (of 228 meV per formula unit on average).", "In undoped crystals, on 24 barriers (of 409 meV per formula unit on average), the differences from the RPA are 3% for r²SCAN+rVV10, 4% for r²SCAN, 8% for PBEsol, 4% for LDA and 2% for HSE06.", "The free path is searched twice, the second time harder, and the lower sound one is kept. ", "Our DFT code warns that the Berry phases' mesh is coarse, but 2×2×4 k-points changed 7 polarisations by 0.2% at most.", "Another quasi-random arrangement of the dopants changed 12 uniform barriers by 4% on average, and 19 meV per formula unit at most."], "starting_state": {"r²SCAN+rVV10": {"a_A": 3.095, "c_A": 4.954, "c_over_a": 1.601, "mean_u": 0.3815, "least_and_most_buckling_of_a_column_A": [0.5, 0.65], "volume_per_cation_site_A3": 20.55, "by_element": {"Al": {"coordination": 3.9, "bond_A": 1.884, "bader_charge_e": 2.5}, "Si": {"coordination": 4.0, "bond_A": 1.77, "bader_charge_e": 3.16}, "Li": {"coordination": 3.8, "bond_A": 1.997, "bader_charge_e": 0.87}, "N": {"coordination": 3.9, "bond_A": 1.874, "bader_charge_e": -2.49}}}, "gap_eV": {"r²SCAN+rVV10": 3.89, "HSE06": 4.67}}, "uniform_reversal": {"by the layered hexagonal structure": {"motion": "Each buckled layer flattens, and buckles the other way.", "barrier_meV_per_formula_unit": {"r²SCAN+rVV10": 230.6, "r²SCAN": 239.6, "PBEsol": 195.9, "LDA": 194.5, "HSE06": 227.6}, "polarisation_uC_per_cm2": {"r²SCAN+rVV10": 135.9, "r²SCAN": 135.7, "PBEsol": 134.7, "LDA": 136.9}, "steepest_slope_as_a_field_there_and_back_MV_per_cm": {"r²SCAN+rVV10": [31.7, 32.0], "r²SCAN": [32.6, 32.9], "PBEsol": [27.5, 27.7], "LDA": [27.9, 28.1]}, "reversed_state's_energy_meV_per_formula_unit": {"r²SCAN+rVV10": -3.2, "r²SCAN": -3.2, "PBEsol": -3.0, "LDA": -3.0}, "r²SCAN+rVV10": {"anions'_mean_travel_against_the_cations_A": 1.174, "effective_charge_of_an_anion_over_that_travel_e": -2.97, "images": {"charge_switched_uC_per_cm2": [0.0, 8.4, 21.4, 41.1, 69.3, 105.7, 135.6, 166.4, 203.0, 231.1, 250.7, 263.6, 271.8], "energy_meV_per_formula_unit": [0.0, 18.4, 70.5, 142.7, 207.2, 230.8, 226.7, 230.5, 206.0, 139.9, 66.9, 14.9, -3.2], "largest_force_left_eV_per_A": 0.08}}, "top": {"r²SCAN+rVV10": {"a_A": 3.261, "c_A": 4.203, "c_over_a": 1.289, "mean_u": 0.4754, "least_and_most_buckling_of_a_column_A": [0.08, 0.11], "volume_per_cation_site_A3": 19.35, "by_element": {"Al": {"coordination": 4.4, "bond_A": 1.928, "bader_charge_e": 2.53}, "Si": {"coordination": 4.0, "bond_A": 1.792, "bader_charge_e": 3.16}, "Li": {"coordination": 4.3, "bond_A": 2.027, "bader_charge_e": 0.87}, "N": {"coordination": 4.3, "bond_A": 1.916, "bader_charge_e": -2.51}}}, "gap_eV": {"r²SCAN+rVV10": 3.75, "HSE06": 4.48}}}}, "lowest_free_path_found": {"search": "PET-MAD relaxed 10 paths, towards 1 reversed state. The one that was kept, by its r²SCAN+rVV10 top, began as the route by the layered hexagonal structure, taken by single columns. It has 20 high summits in PET-MAD, of which r²SCAN+rVV10 refined 1.", "barrier_meV_per_formula_unit": {"r²SCAN+rVV10": 85.4, "r²SCAN": 82.1, "PBEsol": 83.0, "LDA": 86.2, "HSE06": 82.9}, "r²SCAN+rVV10": {"barrier_eV_per_cell": 4.1, "barrier_over_the_lowest_uniform_one": 0.37, "columns_at_the_top": {"under a fifth of the way": 15, "on their way": 1, "over four fifths of the way": 8}}, "top": {"r²SCAN+rVV10": {"a_A": 3.105, "c_A": 5.014, "c_over_a": 1.615, "mean_u": 0.4615, "least_and_most_buckling_of_a_column_A": [-0.68, 0.68], "volume_per_cation_site_A3": 20.93, "by_element": {"Al": {"coordination": 3.9, "bond_A": 1.88, "bader_charge_e": 2.5}, "Si": {"coordination": 3.7, "bond_A": 1.759, "bader_charge_e": 3.14}, "Li": {"coordination": 3.7, "bond_A": 1.998, "bader_charge_e": 0.87}, "N": {"coordination": 3.8, "bond_A": 1.869, "bader_charge_e": -2.49}}}, "gap_eV": {"r²SCAN+rVV10": 3.73, "HSE06": 4.5}}}, "changes": {"from": "AlN, stress-free", "the barrier to uniform reversal by the layered hexagonal structure, in meV per formula unit": {"r²SCAN+rVV10": 4.4, "r²SCAN": 4.8, "PBEsol": 1.4, "LDA": 0.4, "HSE06": 4.0, "methods_agree_on_the_sign": "too close to tell"}, "the barrier on the lowest free path found, in meV per formula unit": {"r²SCAN+rVV10": -9.6, "r²SCAN": -9.3, "PBEsol": -9.5, "LDA": -9.8, "HSE06": -9.1, "methods_agree_on_the_sign": "yes"}, "the polarisation that reverses by the layered hexagonal structure, in μC/cm²": {"r²SCAN+rVV10": 0.9, "r²SCAN": 1.0, "PBEsol": 0.9, "LDA": 0.9, "methods_agree_on_the_sign": "yes"}}, "r²SCAN+rVV10_structure_at_the_top_by_the_layered_hexagonal_structure": {"cell_A": [[9.783, 0.0, 0.0], [0.0, 11.296, 0.0], [0.0, 0.0, 8.405]], "fractional_positions": {"Al": "0.9989 0.9985 0.9780; 0.1664 0.2506 0.9777; 0.0016 0.1672 0.2260; 0.1687 0.4179 0.2220; 0.0016 0.9999 0.4757; 0.1678 0.2502 0.4756; 0.0009 0.1654 0.7274; 0.1670 0.4151 0.7302; 0.9978 0.5008 0.9728; 0.1694 0.7470 0.9658; 0.0000 0.6698 0.2258; 0.1677 0.9132 0.2226; 0.0027 0.5028 0.4793; 0.1714 0.7445 0.4891; 0.9964 0.6703 0.7279; 0.1656 0.9158 0.7303; 0.3338 0.9993 0.9763; 0.5007 0.2490 0.9819; 0.3321 0.1654 0.2238; 0.4977 0.4161 0.2186; 0.4987 0.2510 0.4704; 0.3330 0.1684 0.7283; 0.3333 0.5044 0.9657; 0.5007 0.7469 0.9809; 0.3331 0.6664 0.2182; 0.4987 0.9161 0.2237; 0.4984 0.7454 0.4741; 0.5013 0.9151 0.7290; 0.6675 0.9999 0.9775; 0.8342 0.2522 0.9717; 0.6679 0.1685 0.2263; 0.6651 0.0021 0.4760; 0.8349 0.2497 0.4810; 0.6675 0.1679 0.7268; 0.8301 0.4174 0.7223; 0.6693 0.5042 0.9877; 0.8281 0.7477 0.9891; 0.8338 0.9164 0.2298; 0.6631 0.5025 0.4640; 0.8301 0.7472 0.4650; 0.6630 0.6699 0.7182; 0.8326 0.9139 0.7234", "Si": "0.3340 0.9997 0.4780; 0.5025 0.4138 0.7331; 0.3349 0.5011 0.4864; 0.8338 0.4142 0.2313", "Li": "0.3379 0.6705 0.7342; 0.6648 0.6695 0.2345", "N": "0.0015 0.0017 0.2170; 0.1681 0.2513 0.2168; 0.0009 0.1687 0.4628; 0.1772 0.4213 0.4650; 0.0006 0.0013 0.7121; 0.1665 0.2496 0.7118; 0.0003 0.1673 0.9661; 0.1657 0.4170 0.9634; 0.9914 0.4919 0.2157; 0.1658 0.7496 0.2132; 0.0025 0.6651 0.4621; 0.1784 0.9204 0.4640; 0.9991 0.4984 0.7130; 0.1579 0.7541 0.7169; 0.9981 0.6646 0.9670; 0.1678 0.9187 0.9653; 0.3315 0.0025 0.2191; 0.4980 0.2493 0.2165; 0.3337 0.1590 0.4655; 0.4881 0.4191 0.4644; 0.3333 0.0029 0.7080; 0.5007 0.2573 0.7114; 0.3340 0.1675 0.9630; 0.5018 0.4157 0.9603; 0.3340 0.4959 0.2124; 0.4915 0.7556 0.2212; 0.3312 0.6519 0.4572; 0.4903 0.9263 0.4628; 0.3439 0.4826 0.7126; 0.5047 0.7573 0.7073; 0.3341 0.6652 0.9757; 0.4998 0.9194 0.9662; 0.6673 0.0032 0.2163; 0.8360 0.2576 0.2132; 0.6668 0.1714 0.4633; 0.8357 0.4157 0.4604; 0.6658 0.0040 0.7127; 0.8346 0.2507 0.7156; 0.6672 0.1689 0.9654; 0.8325 0.4175 0.9665; 0.6745 0.4808 0.2198; 0.8403 0.7548 0.2191; 0.6659 0.6631 0.4772; 0.8326 0.9194 0.4660; 0.6564 0.4879 0.7073; 0.8333 0.7499 0.7092; 0.6660 0.6636 0.9524; 0.8326 0.9170 0.9628"}}, "run_times": ["one route's r²SCAN+rVV10 relaxations and elastic bands in our DFT code, with starts and steps from PET-MAD (96 atoms): 668 s on 8 vCPUs (AMD EPYC 9755).", "a search for paths with PET-MAD, and its r²SCAN+rVV10 saddles in our DFT code, 2 runs (96 atoms): 2,853 to 7,368 s each on 16 vCPUs (AMD EPYC 9755).", "r²SCAN+rVV10 single points in our DFT code, with a search for lower electronic states and Bader charges (96 atoms): 413 s on 8 vCPUs (AMD EPYC 9755).", "the phases, bands and saddle relaxed again in r²SCAN, in our DFT code, with steps from PET-MAD (96 atoms): 476 s on 8 vCPUs (AMD EPYC 9755).", "r²SCAN single points in our DFT code, with a search for lower electronic states (96 atoms): 141 s on 8 vCPUs (AMD EPYC 9755).", "the phases, bands and saddle relaxed again in PBEsol, in our DFT code, with steps from PET-MAD (96 atoms): 303 s on 8 vCPUs (AMD EPYC 9755).", "PBEsol single points in our DFT code, with a search for lower electronic states (96 atoms): 65 s on 8 vCPUs (AMD EPYC 9755).", "the phases, bands and saddle relaxed again in LDA, in our DFT code, with steps from PET-MAD (96 atoms): 289 s on 8 vCPUs (AMD EPYC 9755).", "LDA single points in our DFT code, with a search for lower electronic states (96 atoms): 51 s on 8 vCPUs (AMD EPYC 9755).", "HSE06 single points in our DFT code, with a search for lower electronic states (96 atoms): 30 s on one H100.", "r²SCAN+rVV10 single points in our DFT code, with a search for lower electronic states and Berry phases (96 atoms): 139 s on 8 vCPUs (AMD EPYC 9755).", "r²SCAN single points in our DFT code, with a search for lower electronic states and Berry phases (96 atoms): 140 s on 8 vCPUs (AMD EPYC 9755).", "PBEsol single points in our DFT code, with a search for lower electronic states and Berry phases (96 atoms): 91 s on 8 vCPUs (AMD EPYC 9755).", "LDA single points in our DFT code, with a search for lower electronic states and Berry phases (96 atoms): 74 s on 8 vCPUs (AMD EPYC 9755)."]}